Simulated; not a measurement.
{"title": "Dissociative adsorption, on Ru(0001), with a quarter layer of O in hcp hollows (2×2): AlMe₃ monomer dissociates at its bond to Me", "sort": "dissociative adsorption", "process": "Steps of this sort occur in chemical vapour and atomic layer deposition. These molecules and this surface are one of many combinations that were calculated for comparison, and need not be a working process.", "equation": "AlMe₃ → AlMe₂* + Me*", "notation": "A star marks what is bound to the surface. Me is methyl. AlMe₃ arrives as a monomer. Such compounds can form dimers or chains, and the energies leave out what it takes to part those.", "surface": "Ru(0001), with a quarter layer of O in hcp hollows (2×2)", "molecules": ["AlMe₃, trimethylaluminium (TMA)"], "series": [{"series": "on several surfaces: AlMe₃ monomer dissociates at its bond to Me", "what_changes": "the surface", "here": "Ru(0001), with a quarter layer of O in hcp hollows (2×2)"}, {"series": "on Ru(0001), with a quarter layer of O in hcp hollows (2×2): MMe₃ dissociates at its bond to Me", "what_changes": "the central atom M", "here": "Al (monomer)"}], "method": {"slab": "The slab was cut from the bulk crystal, with 4 atomic layers. The lowest 2 are held at the bulk's places. The cell has r²SCAN+rVV10's own lattice constants. For this record DFT relaxed all but the 32 held atoms of the slab's 68 (Ru₆₄O₄), in a periodic cell of 10.79 by 10.79 Å at 120° (1.01 nm²) that is 25 Å high.", "dft": "Plane-wave PAW DFT in our DFT code, with a cutoff of 540 eV (around which the plane waves fade out), a 3×3 mesh of k-points shifted from Γ by 0.5 and 0.5 of a step, Gaussian smearing of 0.2 eV and a dipole correction. Each gas is one molecule in a box, at the same cutoff. Structures were converged on r²SCAN+rVV10's own forces, to 0.03 eV/Å unless a doubt says otherwise, by our optimiser, in which a learned potential only chooses the next point. Each energy is then a single point with a search for lower electronic states, magnetic ones included. The values in rev-vdW-DF2 and RPBE are such single points on r²SCAN+rVV10's structures, and not those methods' own minima or saddles. RPBE has no dispersion term, so can put a state that dispersion binds, as it does a large adsorbed molecule, far too high.", "search": "Paths were searched with the potential PET-MAD (PET-MAD-S 1.6, learned from r²SCAN without spin), with D3(BJ) added. From 16 choices of reacting atoms it relaxed 218 poses with the bonds half made, tried to climb from 32 of them to saddles, and drove the bonds from 20 other starts, and found 21 paths, repeats included. The choices were of these sorts: with the molecule's Al brought to an O atom bonded to three Ru, and its C to a Ru atom bonded to nine Ru; with the molecule's Al brought to an O atom bonded to three Ru, and its C to a Ru atom bonded to one O and nine Ru; over one Ru atom; with the molecule's Al brought to a Ru atom bonded to one O and nine Ru, and its C to a Ru atom bonded to nine Ru; with the molecule's Al brought to a Ru atom bonded to nine Ru, and its C to a Ru atom bonded to one O and nine Ru; with the molecule's Al brought to a Ru atom bonded to one O and nine Ru, and its C to a Ru atom bonded to one O and nine Ru. A second learned potential made 162 further searches for saddles and relaxed 200 poses of the adsorbed gas. 6 of the lowest paths were then tried in DFT. The record gives one that runs downhill from the gas if there is one, and otherwise the lowest, preferring those without side reactions. Each saddle has a negative curvature in DFT, and was followed down on both sides. A lower path, or another reaction altogether, may exist. Any barrier between the gas and the path's start wasn't searched for in DFT.", "zero_point_terms": "They are harmonic, from the vibrations of 15 atoms at and around the reacting bonds, with all the others held. Each is for r²SCAN+rVV10's own states, and needn't suit a method whose value is between others.", "warnings": "The optimiser's points go through the program's interface for dynamics, which can warn of a trajectory's energy whenever the search jumps to an unrelated structure. A real change of electronic state at a given structure shows against its single point, and is then listed as a doubt."}, "known_errors": ["This sort of step missed our check against measurements. Against 10 barriers from the gas to the dissociation of H₂, CH₄ and NH₃ on elemental metals, derived from experiments, r²SCAN+rVV10 was off by 0.34 eV on average (55% of their mean size), and too low in 9. Of 24 differences over 0.3 eV between those cases, r²SCAN+rVV10 had the right sign in 24, and was off by 0.26 eV (35%) on average. Most of the references are for a rigid face, where ours relaxes. That of H₂ on Ru is on the way in from the gas, where ours is a later saddle. No precursor was checked.", "In 97 random steps of this kind, searched with one potential, a second search with twice the tries found a path more than 0.1 eV lower, or one with no barrier, in 16, where barriers averaged 0.9 eV. Three slower ones hadn't ended, and neither search can find a mechanism that wasn't among its routes.", "On our structures, mostly of non-metals, VASP's single points repeated 133 of r²SCAN+rVV10's barriers to 0.008 eV on average (1% of their mean size), and 159 reaction energies to 0.012 eV (1%). A finer k-mesh moved such values by under 0.01 eV on average (under 1%), and by 0.17 eV at most.", "Energies are electronic ones, extrapolated to no smearing, with no zero-point, thermal or entropy terms and no spin–orbit coupling. They hold for this slab and coverage, and the slab's size wasn't varied for this case."], "doubts": ["Some of these results are doubtful; see the notes after them."], "reacting_bonds": {"site_and_mechanism": "with the molecule's Al brought to a Ru atom bonded to nine Ru, and its C to a Ru atom bonded to one O and nine Ru", "bonds_to_break": ["Al69–C74"], "pairs_that_the_search_drew_together": ["Al69–Ru64", "C74–Ru52"]}, "outcome": "One saddle was found on the path.", "values": [{"quantity": "barrier, for a later part of the step", "definition": "The energy of the saddle less that of the path's start.", "eV": {"r²SCAN+rVV10": 0.0, "rev-vdW-DF2": -0.01, "RPBE": 0.01}, "agreement": "The slab's 2 methods with dispersion span 0.01 eV.", "zero_point_term_to_add_eV": {"r²SCAN+rVV10": -0.01}}, {"quantity": "saddle's energy from the gas, for a later part of the step", "definition": "The energy of the saddle less that of the reactants apart. It's negative where the saddle lies below the gas's level.", "eV": {"r²SCAN+rVV10": -1.83, "rev-vdW-DF2": -1.45, "RPBE": 0.11}, "agreement": "The slab's 2 methods with dispersion agree on the sign, and span 0.38 eV, or 21% of r²SCAN+rVV10's value. RPBE, without dispersion, has the opposite sign to r²SCAN+rVV10.", "zero_point_term_to_add_eV": {"r²SCAN+rVV10": 0.07}}, {"quantity": "reverse barrier, for a part of the step", "definition": "The energy of the saddle less that of the path's end.", "eV": {"r²SCAN+rVV10": 0.52, "rev-vdW-DF2": 0.53, "RPBE": 0.5}, "agreement": "The slab's 2 methods with dispersion span 0.01 eV, or 2% of r²SCAN+rVV10's value.", "zero_point_term_to_add_eV": {"r²SCAN+rVV10": 0.05}}, {"quantity": "largest rise", "definition": "Each method's own largest rise from one state to a later one, between the reactants and the products, among the states that it calculated. In r²SCAN+rVV10 it's from the path's start to the saddle.", "eV": {"r²SCAN+rVV10": 0.0, "rev-vdW-DF2": 0.0, "RPBE": 0.11}, "agreement": "The slab's 2 methods with dispersion span 0.00 eV.", "zero_point_term_to_add_eV": {"r²SCAN+rVV10": -0.01}}, {"quantity": "reaction energy", "definition": "The energy of the path's end less that of the reactants apart. It's negative where the step releases energy. The product is the minimum in which this path ends, and may not be the lowest.", "eV": {"r²SCAN+rVV10": -2.34, "rev-vdW-DF2": -1.98, "RPBE": -0.39}, "agreement": "The slab's 2 methods with dispersion agree on the sign, and span 0.36 eV, or 15% of r²SCAN+rVV10's value. RPBE, without dispersion, has the same sign as r²SCAN+rVV10.", "zero_point_term_to_add_eV": {"r²SCAN+rVV10": 0.02}}], "rate_constants": {"about": "log₁₀ of rates in s⁻¹ over one saddle at one site, by harmonic transition-state theory. Each takes its method's energies, and r²SCAN+rVV10's quantum vibrations of the atoms that the zero-point terms cover, with those under 50 cm⁻¹ raised to that. The spread is that of the methods with dispersion. It isn't the whole error, since tunnelling, other paths, anharmonic motion and the other atoms' entropy are left out. None is given where a barrier is too low for the theory, or from a molecule that the method binds by under 3kT. They haven't been checked against measurements, and aren't rates of growth or etching.", "tables": [{"of": "Backwards from the path's end over the saddle. That saddle is only a later part's, and an earlier one may lie higher.", "rates": [{"celsius": 100, "log10_per_second": {"r²SCAN+rVV10": 4.8, "rev-vdW-DF2": 4.6, "RPBE": 5.0}, "spread_in_decades": 0.2}, {"celsius": 200, "log10_per_second": {"r²SCAN+rVV10": 6.4, "rev-vdW-DF2": 6.3, "RPBE": 6.6}, "spread_in_decades": 0.1}, {"celsius": 300, "log10_per_second": {"r²SCAN+rVV10": 7.5, "rev-vdW-DF2": 7.4, "RPBE": 7.6}, "spread_in_decades": 0.1}, {"celsius": 400, "log10_per_second": {"r²SCAN+rVV10": 8.2, "rev-vdW-DF2": 8.1, "RPBE": 8.3}, "spread_in_decades": 0.1}]}]}, "notes": ["A separate search over sites and conformers found no product of this equation alone that lies more than 0.05 eV below this path's.", "In the potential, 1 of the 21 paths that were found reached the product with no saddle."], "states": {"about": "All of these are r²SCAN+rVV10's, unless a key names another method. An atom's number is its place in the cell, and a bonded neighbour is any atom within about 1.3 times the sum of the covalent radii, which at a saddle can be a mere contact. Energies count from the surface before the step, with any arriving gas far away. An imaginary wavenumber is from DFT's curvature along a direction that the optimiser's model gave, so its size is a lower limit. Where a molecule has no bound empty level, its LUMO is a state of its box. A d band's centre is taken from 10 eV below the Fermi level to 5 eV above. The dipole is the whole cell's, and is positive where its positive end is on top.", "in_order": [{"state": "the surface before the step", "is": "a minimum", "bonded_neighbours_Å": {"Ru52": "O66 2.00, 9 Ru at 2.54 to 2.86", "Ru64": "9 Ru at 2.55 to 2.70"}, "bader_charges_e": {"Ru52": 0.24, "Ru64": -0.01}, "work_function_eV": 5.29, "d_band_centres_from_the_fermi_level_eV": {"Ru52": -1.88, "Ru64": -1.7}, "dipole_e_Å": -0.09}, {"state": "the arriving gas", "is": "a molecule of AlC₃H₉", "lengths_Å": {"Al69–C74": 1.95}, "bonded_neighbours_Å": {"Al69": "C70 1.95, C74 1.95, C78 1.95", "C74": "H75 1.09, H76 1.09, H77 1.10, Al69 1.95"}, "bader_charges_e": {"Al69": 2.35, "C74": -0.75}, "homo_lumo_gap_eV": {"r²SCAN+rVV10": 5.74}}, {"state": "the path's start", "is": "a minimum", "energy_eV": -1.83, "lengths_Å": {"Al69–C74": 2.36, "Al69–Ru64": 2.61, "C74–Ru52": 2.23}, "bonded_neighbours_Å": {"Ru52": "O66 2.15, C74 2.23, 9 Ru at 2.55 to 2.93, Al69 2.65", "Ru64": "C70 2.28, Al69 2.61, 9 Ru at 2.65 to 2.75", "Al69": "O66 1.86, C78 1.95, C70 2.15, C74 2.36, H76 2.01, Ru64 2.61, Ru52 2.65, Ru63 2.66", "C74": "H77 1.09, H75 1.09, H76 1.11, Ru52 2.23, Al69 2.36"}, "bader_charges_e": {"Ru52": 0.2, "Ru64": -0.12, "Al69": 2.38, "C74": -0.4, "sum over the atoms from the gas": 0.74}, "work_function_eV": 4.59, "dipole_e_Å": 0.3, "other_bonds_since_the_reactants": "Ru52–Al69, Ru63–Al69, Ru64–C70, O66–Al69 and Al69–H76 formed"}, {"state": "the saddle", "is": "a saddle", "energy_eV": -1.83, "lengths_Å": {"Al69–C74": 2.54, "Al69–Ru64": 2.6, "C74–Ru52": 2.2}, "imaginary_wavenumber_per_cm": 58, "bonded_neighbours_Å": {"Ru52": "O66 2.13, C74 2.20, 9 Ru at 2.55 to 2.92, Al69 2.74", "Ru64": "C70 2.30, Al69 2.60, 9 Ru at 2.66 to 2.75", "Al69": "O66 1.86, C78 1.95, C70 2.12, C74 2.54, Ru63 2.60, Ru64 2.60, Ru52 2.74", "C74": "H77 1.09, H75 1.09, H76 1.11, Ru52 2.20, Al69 2.54"}, "bader_charges_e": {"Ru52": 0.23, "Ru64": -0.12, "Al69": 2.37, "C74": -0.33, "sum over the atoms from the gas": 0.77}, "work_function_eV": 4.59, "dipole_e_Å": 0.3, "other_bonds_since_the_reactants": "Ru63–Al69, Ru64–C70 and O66–Al69 formed"}, {"state": "the path's end", "is": "a minimum", "energy_eV": -2.34, "lengths_Å": {"Al69–C74": 5.11, "Al69–Ru64": 2.93, "C74–Ru52": 3.62}, "bonded_neighbours_Å": {"Ru52": "O66 2.09, 9 Ru at 2.58 to 2.79", "Ru64": "C70 2.53, 9 Ru at 2.61 to 2.73, Al69 2.93", "Al69": "O66 1.85, C78 1.94, C70 1.99, Ru63 2.48, Ru64 2.93", "C74": "H77 1.09, H76 1.10, H75 1.14, Ru49 2.32, Ru53 2.32, Ru54 2.33"}, "bader_charges_e": {"Ru52": 0.19, "Ru64": 0.04, "Al69": 2.35, "C74": -0.4, "sum over the atoms from the gas": 0.65}, "work_function_eV": 4.54, "dipole_e_Å": 0.33, "other_bonds_since_the_reactants": "Ru49–C74, Ru53–C74, Ru54–C74, Ru54–H75, Ru63–Al69, Ru64–C70 and O66–Al69 formed"}]}, "structures": {"about": "Positions in Å of the reacting groups and the atoms that hold them, with the vacuum along +z. The slab is periodic in its plane, so two bonded atoms may be printed a cell apart. The minima and saddles are r²SCAN+rVV10's.", "the path's start": "Ru49 6.80 10.12 12.34; Ru52 8.11 7.92 12.54; Ru53 9.38 10.12 12.33; Ru54 8.09 12.48 12.26; Ru63 6.68 5.37 12.32; Ru64 5.38 7.79 12.43; O66 8.10 6.07 13.63; Al69 6.67 6.88 14.51; C70 4.94 8.13 14.64; H71 5.64 8.49 15.42; H72 4.30 7.37 15.09; H73 4.32 9.02 14.51; C74 8.24 8.64 14.64; H75 9.31 8.83 14.78; H76 8.06 7.95 15.51; H77 7.70 9.56 14.86; C78 6.50 5.92 16.19; H79 5.61 5.28 16.17; H80 7.36 5.27 16.37; H81 6.39 6.58 17.06", "the saddle": "Ru49 6.80 10.13 12.34; Ru52 8.11 7.92 12.53; Ru53 9.38 10.12 12.33; Ru54 8.09 12.48 12.26; Ru63 6.69 5.38 12.31; Ru64 5.38 7.80 12.43; O66 8.10 6.10 13.64; Al69 6.59 6.78 14.50; C70 4.96 8.13 14.67; H71 5.67 8.41 15.47; H72 4.26 7.41 15.09; H73 4.43 9.07 14.53; C74 8.23 8.71 14.57; H75 9.26 9.04 14.75; H76 8.11 7.95 15.38; H77 7.57 9.55 14.82; C78 6.50 5.86 16.21; H79 5.51 5.41 16.35; H80 7.24 5.06 16.26; H81 6.67 6.53 17.06", "the path's end": "Ru49 6.82 10.10 12.40; Ru52 8.09 7.83 12.34; Ru53 9.37 10.08 12.42; Ru54 8.09 12.45 12.31; Ru63 6.72 5.40 12.28; Ru64 5.41 7.78 12.36; O66 8.01 6.28 13.73; Al69 6.39 6.19 14.62; C70 5.44 7.92 14.89; H71 6.16 8.50 15.47; H72 4.64 7.57 15.54; H73 4.94 8.68 14.26; C74 8.08 10.99 14.13; H75 8.11 12.12 14.28; H76 8.96 10.62 14.67; H77 7.20 10.65 14.67; C78 6.38 5.00 16.15; H79 5.37 4.65 16.36; H80 7.01 4.13 15.98; H81 6.74 5.50 17.06"}, "notes_on_the_results": {"doubts": ["At the path's start Al69–C74 parted already. No saddle was located for that, and one may lie higher.", "One of the potential's lowest adsorbed complexes reacted as DFT relaxed it, by this step or another, so there may be a way with no barrier, or a deeper well before the saddle."]}, "run_times": ["search for the step's paths with the learned potential PET-MAD and D3(BJ) (81 atoms): 3,680 s on 16 vCPUs (AMD EPYC).", "first guesses at the step's saddles with the learned potential PET-MAD and D3(BJ) (81 atoms): 262 s on 16 vCPUs (Intel Xeon).", "searches for saddles and their ends with a learned potential, and not DFT, 3 runs (81 atoms): 13 to 88 s each on one shared H100.", "turning groups about their bonds, with no energies: 2 s on 4 vCPUs (AMD EPYC).", "relaxations with a learned potential, and not DFT, 2 runs (81 atoms): 24 to 29 s each on one shared H100.", "checks of the proposed structures with the learned potential PET-MAD and D3(BJ), 2 runs (81 atoms): 15 to 93 s each on 8 vCPUs (AMD EPYC).", "r²SCAN+rVV10 relaxation in our DFT code, with the learned potential PET-MAD choosing the steps, 9 runs (68 to 81 atoms): 155 to 1,476 s each on 16 vCPUs (AMD EPYC, AMD EPYC 9755, Intel Xeon).", "r²SCAN+rVV10 single point in our DFT code, with a search for lower electronic states, 12 runs (68 to 81 atoms): 878 to 1,525 s each on 16 vCPUs (AMD EPYC, Intel Xeon).", "r²SCAN+rVV10 relaxation of a molecule in our DFT code, with the learned potential PET-MAD choosing the steps (13 atoms): 27 s on 8 vCPUs (AMD EPYC).", "r²SCAN+rVV10 single point of a molecule in our DFT code, with a search for lower electronic states (13 atoms): 34 s on 8 vCPUs (AMD EPYC).", "r²SCAN+rVV10 search for saddles and their ends in our DFT code, with the learned potential PET-MAD choosing the steps (81 atoms): 5,637 s on 16 vCPUs (Intel Xeon).", "search for the lowest product with the learned potential PET-MAD and D3(BJ) (81 atoms): 477 s on 16 vCPUs (AMD EPYC).", "rev-vdW-DF2 single point of a molecule in our DFT code, with a search for lower electronic states (13 atoms): 18 s on 8 vCPUs (AMD EPYC).", "RPBE single point of a molecule in our DFT code, with a search for lower electronic states (13 atoms): 9 s on 8 vCPUs (AMD EPYC).", "rev-vdW-DF2 single point in our DFT code, with a search for lower electronic states (68 atoms): 278 s on 16 vCPUs (AMD EPYC).", "RPBE single point in our DFT code, with a search for lower electronic states (68 atoms): 308 s on 16 vCPUs (AMD EPYC).", "rev-vdW-DF2 single points on 3 structures in our DFT code, with a search for lower electronic states (81 atoms): 1,285 s on 16 vCPUs (Intel Xeon).", "RPBE single points on 3 structures in our DFT code, with a search for lower electronic states (81 atoms): 2,503 s on 16 vCPUs (Intel Xeon).", "r²SCAN+rVV10 force constants by finite differences in our DFT code, 4 runs (68 to 81 atoms): 472 to 10,366 s each on 16 vCPUs (AMD EPYC, Intel Xeon).", "r²SCAN+rVV10 force constants by finite differences in our DFT code (13 atoms): 294 s on 8 vCPUs (AMD EPYC)."]}